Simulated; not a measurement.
{"formula": "YCuOTe", "space_group": "P4/nmm", "property": "surface energy and band edges", "of": {"face": "(1 0 1)", "termination": "Te, with CuO at 0.68 Å beneath it as cut"}, "method": {"name": "r²SCAN on a slab, with HSE06 for the band edges that are marked so", "program": "dft", "known_error": "In our tests on ten faces, ionisation energies were on average 0.4 eV off in HSE06 and 0.8 in r²SCAN, and up to 1.1 and 1.7 too low (MgO), and seven faces' affinities 0.3 and 0.4 eV off on average, and up to 0.9 and 1.2; the surface energy is untested."}, "notes": ["The band edges are the crystal's own, and leave out the face's states in the gap.", "The cut breaks 9.8 Y–Te (3.39 Å), 4.9 Cu–Te (2.65 Å) and 4.9 Y–O (2.26 Å) bonds per nm², besides 4.9 Cu–Cu (2.82 Å) contacts, for the two new faces together.", "The slab is bare and stoichiometric. A learned potential (PET-OMat) chose its cut and starting positions, from which r²SCAN relaxed it, with its middle held. A reconstruction may have been missed.", "The remaining notes are on the crystal's structure and ground state.", "r²SCAN puts Cu's and Ag's filled d levels too high, so such a compound's gap is typically 0.6 to 1.1 eV too narrow, and can close.", "With spin–orbit coupling a gap in r²SCAN is usually too narrow, so it needn't be nearer the real one than the gap without."], "structure": {"origin_choice": 2, "cell": {"a": 3.982, "c": 9.391}, "sites": [["Y", "2c", 0.25, 0.25, 0.3862], ["Cu", "2a", 0.75, 0.25, 0], ["O", "2b", 0.75, 0.25, 0.5], ["Te", "2c", 0.25, 0.25, 0.8141]], "relaxed_in": "r²SCAN", "starting_structure": "a calculated one from the Open Quantum Materials Database", "slab": {"atoms": 40, "thickness_A": 18.3, "surface_cell": {"a": 3.98, "b": 10.2, "gamma": 90.0}}}, "values": {"surface_energy_J_per_m2": 0.7, "ionisation_energy_eV": 4.81, "electron_affinity_eV": 3.17, "ionisation_energy_hse06_eV": 5.22, "electron_affinity_hse06_eV": 3.09, "gap_at_face_eV": 0.93, "filled_surface_states_above_valence_top_eV": 0.71, "tensile_surface_stress_averaged_over_directions_N_per_m": 0.4, "outer_atoms_move_out_from_slab_middle_A": {"Te": 0.18}}, "ground_state": {"method": "r²SCAN", "program": "dft", "energy_above_hull_meV_per_atom": 43, "magnetic_order": "none"}, "notes_on_the_results": {"notes": ["The values leave out spin–orbit coupling, which takes the crystal's gap from 1.64 to 1.45 eV, and can move both band edges.", "Another cut of this face gives 0.68 J/m²."]}, "run_times": {"this_property": ["The learned potential PET-OMat, first guess at the structure, which DFT may not use (8 atoms): 10 s on 4 vCPUs (AMD EPYC).", "The learned potential PET-OMat, screening and relaxations of candidate slabs, 3 runs (at most 128 atoms): from 47 s (1 face) to 7.5 min (12 faces) on 16 vCPUs (AMD EPYC), summing to 9.2 min.", "r²SCAN relaxation in a fixed cell, 8 runs (cell with vacuum): from 12 s (24 atoms, 10 k-points, 6 steps) to 46 s (40 atoms, 18 k-points, 7 steps) on 16 vCPUs (AMD EPYC), summing to 3.6 min.", "r²SCAN single point, 7 runs (cell with vacuum): from 15 s (24 atoms, 24 k-points) to 25 s (32 atoms, 12 k-points) on 16 vCPUs (AMD EPYC), summing to 2.3 min.", "r²SCAN single point, 9 runs: from 8 s (8 atoms, 96 k-points) to 42 s (24 atoms, 12 k-points, cell with vacuum) on 4 vCPUs, summing to 3.5 min.", "r²SCAN single point with band energies, 4 runs (cell with vacuum): from 36 s (40 atoms, 12 k-points, bands at 21 k-points) to 55 s (48 atoms, 12 k-points, bands at 21 k-points) on 16 vCPUs (AMD EPYC), summing to 3.1 min.", "r²SCAN single point with band energies (8 atoms, 64 k-points, bands at 1 k-point): 8 s on 4 vCPUs (Intel Xeon).", "HSE06 single point with band energies (8 atoms, 64 k-points, bands at 3 k-points): 19 s on 16 vCPUs (AMD EPYC).", "HSE06 single point, 4 runs (cell with vacuum): from 37 s (32 atoms, 4 k-points) to 71 s (32 atoms, 9 k-points) on 16 vCPUs (AMD EPYC), summing to 3.4 min.", "Together these used 6.1 vCPU-hours.", "These runs were for 4 cuts of its faces together."]}}